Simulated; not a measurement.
{"subject": "Diffusion of one In adatom on Pd(100)", "series": ["Adatoms on Pd(100), in which the adatom changes", "In adatoms on metals' fcc (100) faces, in which the substrate's metal changes"], "substrate": "The cell has Pd₈₀ and one adatom, in 10.96 × 10.96 Å at 90°, and is 23.2 Å high. It was cut from the fcc crystal (a = 3.875 Å in PBEsol), with close-packed rows along x, and its lowest 32 atoms are held. The clean slab was relaxed in each semilocal method, also from one random shake, which found nothing lower by over 0.02 eV. No other reconstruction was tried, whatever the real face does.", "method": {"PBEsol": "Plane-wave PAW in the DFT code, with a cutoff of 420 eV (the middle of a smooth one), 3 × 3 k-points centred on Γ, Gaussian smearing of 0.15 eV extrapolated to zero, and a dipole correction. Sites and saddles were run without spin, unless a test of each found a lower magnetic state. Each site and saddle is converged to 0.03 eV/Å on DFT's own forces, and each saddle's DFT curvature along its path is negative or nearly zero, unless a doubt says otherwise. Forces had an SCF tolerance of 1e-6 eV an atom, which is looser than the default. Each energy had the default, and the program's search for lower electronic states. In a magnetic slab that search keeps the order of the slab's moments.", "r²SCAN+rVV10": "Converged in the same way at its own lattice constant (+0.4%), with a cutoff of 450 eV. Its points began at PBEsol's, and it had no search of its own for other sites or paths.", "RPBE": "Converged in the same way at its own lattice constant (+2.7%), with a cutoff of 420 eV. Its points began at PBEsol's, and it had no search of its own for other sites or paths.", "search": "The learned potential PET-MAD-S v1.6.0, corrected to this case's 14 PBEsol points, proposed the structures. From 5 unlike places it found 1 site and traced 1 path between sites, and 2 exchanges with one surface atom, of which DFT followed the lowest if it came within about 0.6 eV of the hops. Every energy here is DFT's, but which sites a saddle joins, and the stability of each point in other directions, rest on that corrected potential.", "left_out": "The energies have no zero-point or thermal part, and no spin–orbit coupling. The cell is neutral, and the surface has no defects but those named."}, "known_errors": ["Against 87 measured barriers on flat faces, mostly of metals, r²SCAN+rVV10's median error is 26% (0.08 eV), more often too high than too low, which misses our mark of 20%. Between cases that share an adatom or a substrate and differ by over 0.1 eV, it has the right order in 169 of 186 pairs, with a mean error of 47% of the mean difference. The measurements have errors too, and those of different laboratories sometimes differ severalfold. On the 67 that all three have, the median errors are 25% in r²SCAN+rVV10, 26% in PBEsol and 19% in RPBE.", "Against 26 measured adsorption energies of metal atoms, nearly all on metals, r²SCAN+rVV10's median error is 26% (0.53 eV; always guessing the measured median gives 15%), and it binds too strongly in 21. That misses our mark of 10%.", "A harder search from other starts, begun on another potential, was made for 24 random cases of this sort. It changed none of 31 barriers by over 0.03 eV, and 2 more had a value in only one of the searches. Rearranged structures are only met by chance, and it met one over 0.1 eV below the usual search's lowest in 1 of those cases. In one its lowest site was 1.6 eV (20%) higher.", "In 15 random cases on flat metals, two more layers with a finer k-mesh and more vacuum changed barriers by a mean of 0.01 eV (2% of their mean size) and at most 0.03 eV, and adsorption energies by a mean of 0.04 eV (1% or less of their mean size) and at most 0.14 eV. In 1 case the larger cell gave no barrier. In one more the two cells' lowest sites were unlike structures, 2.8 eV apart.", "In 11 random cases on flat metals, a wider cell changed barriers by a mean of 0.01 eV (3% of their mean size) and at most 0.07 eV, and adsorption energies by a mean of 0.04 eV (1% of their mean size) and at most 0.11 eV. In one more the two cells' lowest sites were unlike structures, 1.1 eV apart."], "meanings": "An adsorption energy is from the clean slab and the free atom, and is negative where the atom binds. A barrier for hopping is the highest saddle on the lowest route that was found from the adatom's lowest site to a copy of it, less that site's energy. A structure counts as rearranged, and not as a site, if an atom of the slab has left its place, or if the adatom lies over 2 Å below where it would touch the slab from above (by covalent radii). In an exchange the adatom takes a surface atom's place, and that atom becomes the adatom. Its barrier also counts from the lowest site.", "doubts": ["Some of these results are doubtful; see the notes after them."], "energies_eV": {"barrier for hopping, in the easiest direction": {"PBEsol": 0.665, "r²SCAN+rVV10": 0.643, "RPBE": 0.49}, "barrier for exchange with a surface atom": {"PBEsol": 0.957, "r²SCAN+rVV10": 0.917, "RPBE": 0.758}, "adsorption energy": {"PBEsol": -4.447, "r²SCAN+rVV10": -4.414, "RPBE": -3.423}}, "agreement_between_methods": ["The barrier for hopping spans 0.175 eV among these 3 methods, or 29% of their mean size.", "The adsorption energy spans 1.024 eV among these 3 methods, or 25% of their mean size.", "Of the easiest hop and exchange, the easiest hop is lower in PBEsol, r²SCAN+rVV10 and RPBE.", "They agree on the sign of each energy that more than one of them gives."], "rates_per_second": {"about": "At 25, 100, 250 and 400 °C, for crossing one copy of that saddle from the site that its barrier counts from, by transition-state theory with no tunnelling or recrossing. Every method takes PBEsol's prefactors, which treat the adatom alone, on a held slab, as a quantum harmonic oscillator. The prefactors haven't been checked against measurements, and an error of 0.1 eV in a barrier changes a rate 49-fold at 25 °C and 5.6-fold at 400 °C.", "hopping, in the easiest direction": {"prefactor": "3.7e12, 3.7e12, 3.7e12, 3.7e12 (from vibrations of 3.0, 3.0 and 3.8 THz at the site, and 2.4 and 3.9 THz across the saddle)", "PBEsol": "2.1e1, 3.9e3, 1.4e6, 3.9e7", "r²SCAN+rVV10": "5.0e1, 7.7e3, 2.4e6, 5.7e7", "RPBE": "1.9e4, 8.9e5, 7.0e7, 7.9e8", "fastest_over_slowest": "9.1e2, 2.3e2, 49, 20"}, "exchange with a surface atom": {"prefactor": "3.7e12, 3.7e12, 3.7e12, 3.7e12 (assumed to be that for hopping in the easiest direction, so these rates may be tenfold off or more)", "PBEsol": "2.5e-4, 4.4e-1, 2.2e3, 2.5e5", "r²SCAN+rVV10": "1.2e-3, 1.5e0, 5.4e3, 5.0e5", "RPBE": "5.7e-1, 2.1e2, 1.8e5, 7.8e6", "fastest_over_slowest": "2.3e3, 4.9e2, 83, 31"}}, "routes_in_PBEsol": {"barrier for hopping, in the easiest direction": "Routes of this height span the whole plane. On the corrected potential one of them has 1 move, of 2.7 Å, and advances by (0.0, 2.7) Å.", "barrier for exchange with a surface atom": "On the corrected potential the Pd atom that is pushed out ends 3.9 Å from where the adatom was."}, "sites_and_saddles_in_PBEsol": {"lowest site": {"place": "a fourfold hollow", "nearest_neighbours_A": "4 Pd at 2.64", "height_over_the_clean_slab's_outermost_atom_A": 1.77, "most_displaced_atom_of_the_slab": "Pd, by 0.09 Å", "adatom's_Bader_charge_e": 0.56, "adatom's_Hirshfeld_moment_muB": 0.0, "change_in_the_work_function_eV": -0.33, "atoms_around_the_adatom_A": "In 0.00 0.00 0.00; Pd -1.42 1.42 -1.72; Pd -1.42 -1.42 -1.72; Pd 1.42 1.42 -1.72; Pd 1.42 -1.42 -1.72; Pd 0.00 0.00 -3.62"}, "saddle of the hop": {"energy_over_the_lowest_site_eV": 0.665, "place": "a bridge", "nearest_neighbours_A": "2 Pd at 2.58", "height_over_the_clean_slab's_outermost_atom_A": 2.16, "most_displaced_atom_of_the_slab": "Pd, by 0.05 Å", "adatom's_Bader_charge_e": 0.53, "adatom's_Hirshfeld_moment_muB": 0.0, "change_in_the_work_function_eV": -0.43, "adatom's_rough_share_of_the_motion_along_the_path": 0.96, "atoms_around_the_adatom_A": "In 0.00 0.00 0.00; Pd 1.42 0.00 -2.16; Pd -1.42 0.00 -2.16; Pd 1.37 -2.74 -2.13; Pd -1.37 -2.74 -2.13; Pd 1.37 2.74 -2.13; Pd -1.37 2.74 -2.13"}, "saddle of the exchange": {"energy_over_the_lowest_site_eV": 0.957, "nearest_neighbours_A": "3 Pd at 2.55, 1 Pd at 2.74", "height_over_the_clean_slab's_outermost_atom_A": 1.25, "most_displaced_atom_of_the_slab": "Pd, by 1.56 Å, with its neighbours 2 Pd at 2.50, 1 In at 2.55, 1 Pd at 2.81, 1 Pd at 2.88 Å", "adatom's_Bader_charge_e": 0.61, "adatom's_Hirshfeld_moment_muB": 0.0, "change_in_the_work_function_eV": -0.18, "adatom's_rough_share_of_the_motion_along_the_path": 0.31, "atoms_around_the_adatom_A": "In 0.00 0.00 0.00; Pd -1.79 -1.79 -0.24; Pd -1.09 1.94 -1.24; Pd 1.94 -1.09 -1.24; Pd 1.75 1.75 -1.18; Pd 0.36 0.36 -3.03; Pd -2.33 0.41 -3.08; Pd 0.41 -2.33 -3.08; Pd -3.87 -0.84 -1.25; Pd -0.84 -3.88 -1.25"}, "end of the exchange": {"nearest_neighbours_A": "1 Pd at 2.61, 2 Pd at 2.73, 1 Pd at 2.79, 2 Pd at 2.83, 2 Pd at 2.88, 1 Pd at 2.89", "height_over_the_clean_slab's_outermost_atom_A": 0.21, "most_displaced_atom_of_the_slab": "Pd, by 2.66 Å, with its neighbours 1 In at 2.61, 1 Pd at 2.61, 2 Pd at 2.63 Å", "place": "in the place of the atom that it pushed out", "adatom's_Bader_charge_e": 0.73, "adatom's_Hirshfeld_moment_muB": 0.0, "change_in_the_work_function_eV": -0.25, "atoms_around_the_adatom_A": "In 0.00 0.00 0.00; Pd -1.49 -1.49 1.53; Pd -0.06 2.73 -0.19; Pd 2.73 -0.06 -0.19; Pd 1.31 1.31 -2.08; Pd 1.30 -1.43 -2.07; Pd -1.43 1.30 -2.07; Pd -2.88 -0.06 -0.18; Pd -0.06 -2.88 -0.18; Pd -1.44 -1.43 -2.06; Pd 2.69 2.69 -0.19; Pd 2.68 -2.82 -0.19; Pd -2.82 2.68 -0.19; Pd -0.07 -0.07 -4.02; Pd -2.87 -2.87 -0.21"}}, "clean_surface": {"work_function_eV": {"PBEsol": 5.24, "r²SCAN+rVV10": 5.14, "RPBE": 4.89}, "top_layer's_d_band_centre_from_the_Fermi_level_eV": {"PBEsol": {"Pd": -1.73}}, "largest_Hirshfeld_moment_of_an_atom_muB": {"PBEsol": 0.0, "r²SCAN+rVV10": 0.47, "RPBE": 0.32}}, "free_atom": {"moment_muB": {"PBEsol": 1.0, "r²SCAN+rVV10": 1.0, "RPBE": 1.0}}, "notes_on_the_results": {"doubts": ["The clean slab is magnetic in r²SCAN+rVV10 (up to 0.47 μB on an atom) and RPBE (up to 0.32 μB on an atom), but not in PBEsol. That magnetism may be an error of the functional, which its values then carry."]}, "run_times": ["r²SCAN+rVV10 relaxation of a bulk metal in the DFT code (1 atoms): 9 s on 8 vCPUs (AMD EPYC).", "r²SCAN+rVV10 relaxation of a clean slab (80 atoms): 1,175 s on 16 vCPUs (AMD EPYC).", "PBEsol relaxation of a bulk metal in the DFT code (1 atoms): 7 s on 8 vCPUs (AMD EPYC).", "PBEsol relaxation of a clean slab, 2 runs (80 atoms): 53 to 284 s each on 16 vCPUs (AMD EPYC).", "search for sites and paths on the learned potential PET-MAD-S v1.6.0 (81 atoms): 114 s on 8 vCPUs (Intel Xeon).", "PBEsol single points that steer the search in the DFT code, 2 runs (81 atoms): 17 to 19 s each on one H100.", "search for sites and paths on the learned potential PET-MAD-S v1.6.0, corrected to the DFT points so far, 2 runs (81 atoms): 211 to 251 s each on 8 vCPUs (AMD EPYC, Intel Xeon).", "PBEsol points that settle a minimum, and its search for lower states, in the DFT code, 2 runs (81 atoms): 31 to 40 s each on one H100.", "PBEsol points that settle a saddle, and its search for lower states, in the DFT code, 2 runs (81 atoms): 42 to 85 s each on one H100.", "PBEsol single point of a clean slab, with the search for lower states, in the DFT code (80 atoms): 264 s on 16 vCPUs (AMD EPYC).", "PBEsol states of a free atom in the DFT code (1 atoms): 49 s on 8 vCPUs (AMD EPYC).", "PBEsol single points for the adatom's vibrations in the DFT code, 2 runs (81 atoms): 21 to 39 s each on one H100.", "r²SCAN+rVV10 single point of a clean slab, with the search for lower states, in the DFT code (80 atoms): 378 s on 16 vCPUs (AMD EPYC).", "r²SCAN+rVV10 states of a free atom in the DFT code (1 atoms): 169 s on 8 vCPUs (AMD EPYC).", "r²SCAN+rVV10 points that settle a minimum, and its search for lower states, in the DFT code (81 atoms): 40 s on one H100.", "r²SCAN+rVV10 points that settle a saddle, and its search for lower states, in the DFT code, 2 runs (81 atoms): 40 to 41 s each on one H100.", "RPBE relaxation of a bulk metal in the DFT code (1 atoms): 12 s on 8 vCPUs (AMD EPYC).", "RPBE relaxation of a clean slab, 2 runs (80 atoms): 61 to 484 s each on 16 vCPUs (AMD EPYC).", "RPBE single point of a clean slab, with the search for lower states, in the DFT code (80 atoms): 442 s on 16 vCPUs (AMD EPYC).", "RPBE states of a free atom in the DFT code (1 atoms): 86 s on 8 vCPUs (AMD EPYC).", "RPBE points that settle a minimum, and its search for lower states, in the DFT code (81 atoms): 37 s on one H100.", "RPBE points that settle a saddle, and its search for lower states, in the DFT code, 2 runs (81 atoms): 39 to 54 s each on one H100."]}